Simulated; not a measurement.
{"formula": "InTaSe4", "space_group": "C2/m", "property": "Bader charges", "method": {"name": "r²SCAN+rVV10, with Bader's analysis of the density", "program": "our DFT code", "known_error": "In our tests on over 100 crystals, our DFT code's and VASP's mean charges of an element differed by 0.01 e in the median, and by about 0.3 e at most, in perchlorates, where our DFT code's match a calculation with all the electrons."}, "notes": ["Sites are numbered by element in the order of the structure's list, and are given only where an element's atoms differ by 0.05 e or more.", "A Bader charge is not an oxidation state: in a salt it's usually smaller, and in an alloy it also counts how the atoms share the space.", "Our own script averages the atoms' charges, and gives any maximum of the density on a bond between two like atoms of a non-metal or metalloid to those atoms.", "Electrons between the atoms, as in an electride, count as an atom's unless the density has a maximum there.", "The values leave out spin–orbit coupling."], "caution": "The crystal's structure or ground state is in some doubt; see the notes after the results.", "structure": {"cell": {"a": 13.752, "b": 3.683, "c": 6.731, "beta": 118.26}, "sites": [["In", "2a", 0, 0, 0], ["Ta", "2d", 0, 0.5, 0.5], ["Se", "4i", 0.129, 0, 0.4858], ["Se", "4i", 0.3765, 0, 0.0627]], "relaxed_in": "r²SCAN+rVV10", "starting_structure": "a calculated one from the Alexandria database"}, "values": {"mean_charges_e": {"In": 1.22, "Ta": 1.96, "Se": -0.8}, "charges_of_unlike_sites_e": {"Se1": -0.83, "Se2": -0.76}, "mean_basin_volumes_Å3": {"In": 16.4, "Ta": 13.4, "Se": 30.1}}, "ground_state": {"method": "r²SCAN+rVV10", "program": "our DFT code", "energy_above_hull_meV_per_atom": 74, "magnetic_order": "none"}, "notes_on_the_results": {"notes": ["The remaining notes are on the crystal's structure and ground state.", "The ground state's bands, in r²SCAN+rVV10, touch or overlap only slightly, and that functional can close a real gap."]}, "run_times": {"this_property": ["Our DFT code, r²SCAN+rVV10 single point with Bader charges (6 atoms, 648 k-points): 10 s on 16 vCPUs (AMD EPYC)."]}}